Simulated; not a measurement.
{"formula": "ScPt2Zn2Ga2", "space_group": "R-3m", "property": "electric field gradients and quadrupole couplings", "method": {"name": "r²SCAN", "program": "dft", "known_error": "These runs use's own PAW data, which differ from the ground state's."}, "notes": ["The gradients are for atoms at rest. Vzz is the tensor's principal value of largest size. A coupling is the size of eQVzz/h, for the isotope's tabulated quadrupole moment Q (Stone, IAEA, INDC(NDS)-0833, 2021).", "Spin–orbit coupling is left out, which can move the gradients at and beside Pt. In our tests it moved some heavy elements' by next to nothing, and Bi's in Bi₂Se₃ by over half.", "We haven't compared a gradient at Pt with measurement, so the known error doesn't cover it."], "caution": "Some of these results are doubtful; see the notes after them.", "values": {"sites": {"Sc": {"Vzz_1e21_V_per_m2": -0.11, "asymmetry": 0.0, "isotope": "45Sc", "quadrupole_coupling_size_MHz": 0.594, "highest_NQR_line_MHz": 0.127}, "Pt": {"Vzz_1e21_V_per_m2": 7.7, "asymmetry": 0.0, "Vzz_axis": "along c (towards a neighbouring Ga)"}, "Zn": {"Vzz_1e21_V_per_m2": 6.8, "asymmetry": 0.0, "isotope": "67Zn", "quadrupole_coupling_size_MHz": 20.0, "highest_NQR_line_MHz": 6.01}, "Ga": {"Vzz_1e21_V_per_m2": -6.64, "asymmetry": 0.0, "isotope": "69Ga", "quadrupole_coupling_size_MHz": 27.4, "highest_NQR_line_MHz": 13.7}}}, "structure": {"cell": {"a": 4.356, "c": 20.785}, "sites": [["Sc", "3a", 0, 0, 0], ["Pt", "6c", 0, 0, 0.2538], ["Zn", "6c", 0, 0, 0.3919], ["Ga", "6c", 0, 0, 0.1327]], "relaxed_in": "r²SCAN", "starting_structure": "a calculated one from the Alexandria database"}, "ground_state": {"method": "r²SCAN", "program": "dft", "energy_above_hull_meV_per_atom": 58, "magnetic_order": "none"}, "notes_on_the_results": {"notes": ["At Pt, a coarser mesh of k-points changes the gradient by 11%.", "By Löwdin's projections in the DFT code, Pt's d orbitals hold 9.10 electrons, and dxy + dx²−y² − (dxz + dyz)/2 − dz² is +0.05, with z along the axis of Vzz. These counts move charge from anions to cations, so they compare only between sites with like neighbours, and to about 0.03 electron. A positive imbalance makes Vzz more positive, but uneven p orbitals, which aren't counted, often outweigh it.", "The gradient at Pt is what is left of large parts that cancel.", "At Sc, Zn and Ga, a coarser mesh of k-points may change the gradient by up to a quarter, or by 0.04 × 10²¹ V/m² where it is small."]}, "run_times": {"this_property": ["r²SCAN single point with electric field gradients (7 atoms, 4,000 k-points): 30 s on 4 vCPUs (Intel Xeon).", "r²SCAN single point with electric field gradients on a coarser k-mesh as a check (7 atoms, 1,728 k-points): 42 s on 4 vCPUs (Intel Xeon).", "r²SCAN single point (7 atoms, 864 k-points): 18 s on 4 vCPUs (AMD EPYC).", "Together these used 6.0 vCPU-minutes."]}}